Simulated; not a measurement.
{"formula": "BaAu6Ge2", "space_group": "P4/mmm", "property": "electric field gradients and quadrupole couplings", "method": {"name": "r²SCAN", "program": "dft", "known_error": "These runs use's own PAW data, which differ from the ground state's."}, "notes": ["The gradients are for atoms at rest. Vzz is the tensor's principal value of largest size. A coupling is the size of eQVzz/h, for the isotope's tabulated quadrupole moment Q (Stone, IAEA, INDC(NDS)-0833, 2021). A site's number counts its element's sites in the structure's order.", "Spin–orbit coupling is left out, which can move the gradients at and beside Au. In our tests it moved some heavy elements' by next to nothing, and Bi's in Bi₂Se₃ by over half."], "caution": "Some of these results are doubtful; see the notes after them.", "structure": {"cell": {"a": 4.666, "c": 8.522}, "sites": [["Ba", "1a", 0, 0, 0], ["Au", "1b", 0, 0, 0.5], ["Au", "1d", 0.5, 0.5, 0.5], ["Au", "4i", 0, 0.5, 0.2996], ["Ge", "2h", 0.5, 0.5, 0.1601]], "relaxed_in": "r²SCAN", "starting_structure": "a calculated one from the Alexandria database"}, "values": {"sites": {"Ba": {"Vzz_1e21_V_per_m2": -2.57, "asymmetry": 0.0, "isotope": "137Ba", "quadrupole_coupling_size_MHz": 14.7, "highest_NQR_line_MHz": 7.34}, "Au1": {"Vzz_1e21_V_per_m2": 5.5, "asymmetry": 0.0, "Vzz_axis": "along c", "isotope": "197Au", "quadrupole_coupling_size_MHz": 72.7, "highest_NQR_line_MHz": 36.4}, "Au2": {"Vzz_1e21_V_per_m2": 4.06, "asymmetry": 0.0, "Vzz_axis": "along c (towards a neighbouring Ge)", "isotope": "197Au", "quadrupole_coupling_size_MHz": 53.6, "highest_NQR_line_MHz": 26.8}, "Au3": {"Vzz_1e21_V_per_m2": 9.99, "asymmetry": 0.67, "Vzz_axis": "at right angles to c", "isotope": "197Au", "quadrupole_coupling_size_MHz": 132, "highest_NQR_line_MHz": 70.8}, "Ge": {"Vzz_1e21_V_per_m2": 7.37, "asymmetry": 0.0, "isotope": "73Ge", "quadrupole_coupling_size_MHz": 34.9, "highest_NQR_line_MHz": 5.82}}}, "ground_state": {"method": "r²SCAN", "program": "dft", "energy_above_hull_meV_per_atom": 51, "magnetic_order": "none"}, "notes_on_the_results": {"notes": ["At Au1, a coarser mesh of k-points changes the gradient by 8%.", "By Löwdin's projections in the DFT code, Au1's d orbitals hold 9.81 electrons, and dxy + dx²−y² − (dxz + dyz)/2 − dz² is 0.00, with z along the axis of Vzz; Au2's d orbitals hold 9.73 electrons, and dxy + dx²−y² − (dxz + dyz)/2 − dz² is +0.04, with z along the axis of Vzz; Au3's d orbitals hold 9.69 electrons, and dxy + dx²−y² − (dxz + dyz)/2 − dz² is −0.08, with z along the axis of Vzz. These counts move charge from anions to cations, so they compare only between sites with like neighbours, and to about 0.03 electron. A positive imbalance makes Vzz more positive, but uneven p orbitals, which aren't counted, often outweigh it.", "The gradient at Au1, Au2 and Au3 is less sure than the known error says. Those of linear gold(I) were 11 to 38% too small, and those of square-planar gold(III) up to 1.9 mm/s off, most of all where the measured one is near zero.", "At Ba and Ge, a coarser mesh of k-points may change the gradient by up to a quarter, or by 0.04 × 10²¹ V/m² where it is small."]}, "run_times": {"this_property": ["r²SCAN single point with electric field gradients (9 atoms, 2,250 k-points): 2.4 min on 4 vCPUs (Intel Xeon).", "r²SCAN single point with electric field gradients on a coarser k-mesh as a check (9 atoms, 980 k-points): 59 s on 4 vCPUs (Intel Xeon).", "r²SCAN single point (9 atoms, 486 k-points): 28 s on 4 vCPUs (AMD EPYC).", "Together these used 15 vCPU-minutes."]}}